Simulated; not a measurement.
{"material": "amorphous Hf₅₄Sc₂₅Zr₂₁ oxide", "nominal_atomic_percent": {"Hf": 18.78, "O": 65.22, "Sc": 8.7, "Zr": 7.3}, "how_its_cells_were_made": "The learned potential PET-MAD-S 1.6 cooled 6 melts of about 100 atoms (starting temperature 4200 to 4500 K) at 93 to 98 K/ps, with its pressure corrected to DFT's, to 45% of their starting temperature, and then to 300 K in a few ps. VASP, in r²SCAN+rVV10 without spin, then relaxed each glass's atoms and volume at 0 K. Springs kept the hot anions from pairing. So fast a quench leaves more disorder than a real glass has, and the composition may really crystallise or unmix.", "cell": "Number 2 of 6. One cell's values scatter about the glass's.", "atoms_in_the_cell": {"Hf": 19, "O": 67, "Sc": 10, "Zr": 7}, "structure": {"method": "A learned potential's quench, last relaxed in r²SCAN+rVV10 by our DFT code.", "cubic_cell_side_angstrom": 10.828, "positions_angstrom": {"Hf": [[6.9, 7.99, 9.15], [9.83, 2.38, 0.51], [7.03, 1.2, 9.58], [6.4, 8.36, 1.47], [5.92, 9.78, 5.42], [1.17, 7.17, 5.74], [8.92, 7.33, 4.28], [9.22, 10.5, 2.74], [7.2, 1.91, 5.83], [6.92, 4.83, 3.32], [9.43, 4.35, 5.46], [9.91, 2.15, 7.99], [5.76, 3.5, 0.69], [1.05, 7.9, 2.51], [4.25, 10.61, 10.02], [9.31, 9.65, 9.97], [3.94, 6.79, 4.06], [5.67, 0.52, 2.41], [3.85, 1.62, 7.12]], "O": [[3.85, 1.34, 2.94], [0.05, 6.25, 1.4], [7.12, 4.9, 1.35], [0.31, 5.53, 6.56], [9.18, 4.33, 7.57], [5.11, 9.86, 0.98], [0.37, 3.71, 4.55], [1.65, 9.82, 2.49], [10.2, 8.11, 6.04], [8.21, 7.96, 0.19], [5.35, 2.57, 6.07], [2.84, 2.5, 5.45], [7.73, 8.82, 4.99], [1.9, 8.15, 0.6], [9.31, 2.3, 5.91], [7.58, 3.66, 4.81], [5.77, 1.36, 0.42], [2.73, 5.81, 5.5], [2.73, 0.5, 8.47], [9.76, 0.03, 4.64], [10.27, 0.18, 7.44], [4.81, 9.87, 3.62], [3.13, 3.48, 7.91], [8.48, 6.12, 5.81], [7.59, 6.22, 8.58], [7.78, 2.8, 10.7], [2.48, 6.34, 2.53], [6.6, 0.75, 4.28], [0.68, 1.31, 0.55], [3.59, 3.01, 0.14], [4.19, 10.73, 6.02], [5.86, 8.81, 7.65], [5.87, 3.0, 2.69], [2.98, 0.41, 0.49], [0.52, 3.67, 1.29], [9.16, 1.58, 2.18], [0.76, 2.46, 6.96], [1.58, 10.76, 5.66], [7.3, 0.03, 6.65], [9.96, 8.54, 3.02], [10.78, 6.67, 9.14], [7.43, 7.05, 2.84], [5.08, 5.13, 4.11], [9.14, 4.99, 10.6], [0.28, 6.54, 4.02], [9.04, 5.25, 3.38], [4.4, 6.21, 8.27], [5.85, 3.9, 9.42], [7.37, 10.04, 2.22], [4.83, 7.42, 2.36], [3.55, 8.84, 9.33], [5.61, 7.57, 10.62], [7.73, 2.35, 8.02], [4.81, 7.92, 5.48], [2.31, 5.81, 10.09], [10.09, 9.94, 0.95], [2.68, 3.75, 2.89], [0.52, 9.51, 9.47], [5.23, 1.0, 8.64], [10.6, 3.22, 9.53], [8.77, 8.58, 8.25], [1.36, 1.3, 3.37], [4.61, 5.19, 0.51], [1.99, 8.22, 7.35], [7.2, 10.04, 9.83], [9.22, 0.9, 9.79], [2.3, 8.27, 4.33]], "Sc": [[1.33, 10.26, 7.64], [1.27, 10.21, 0.5], [8.81, 6.22, 1.28], [9.45, 6.63, 7.6], [3.72, 6.89, 0.75], [0.32, 5.1, 10.38], [4.23, 3.14, 4.11], [1.6, 7.71, 9.46], [9.01, 9.8, 6.35], [1.87, 4.05, 6.39]], "Zr": [[3.86, 4.57, 9.43], [2.8, 10.55, 4.02], [4.11, 7.89, 7.44], [7.86, 4.31, 9.12], [2.32, 2.18, 1.49], [0.97, 4.84, 2.89], [0.37, 1.5, 5.06]]}}, "density": {"method": "The volume that VASP's r²SCAN+rVV10 gave after the learned potential's quench.", "known_error": "It was 4% from the measured density (root mean square) in 45 oxide glasses and dense films.", "g_per_cm3": 7.26}, "thermal_conductivity": {"method": "Calculated by the harmonic theory of Allen and Feldman, in r²SCAN+rVV10 without spin, by our plane-wave PAW DFT code. That relaxed the cell's atoms again at its volume, to 0.003 eV/Å, and found its force constants by perturbation theory, at 500 eV and Γ. They were interpolated to 4×4×4 wavevectors, with the long-ranged forces of the Born charges. A mode's diffusivity sums its couplings to the others by the heat flux, and we gave that sum's delta function a Gaussian's standard deviation of 1.1 meV, which is four spacings of the lower half of the modes. The modes have Bose–Einstein statistics, and the structure is frozen at every temperature. Anharmonicity, the long free paths of sound waves, any electrons' heat and a film's interfaces are left out.", "known_error": "It usually reads low, and it failed its check on films. For about 55 bulk oxide glasses at room temperature, it gave a median 0.8 of the measured value, and 0.65 to 1.1 for eight in ten. About a quarter of those were measured as diffusivities, which we multiplied by our own heat capacities. For 19 oxide and nitride films the median was 0.8 too, but that range was 0.5 to 1.6, and it predicted the changes between one laboratory's films no better than assuming none. In–Zn and In–Ga–Zn oxides read 0.45 to 0.75, and no oxide of Hf or Zr could be checked. Other temperatures are nearly unchecked, and the cold values can be much lower still, as Si₃N₄'s was at 100 K.", "at_300_k_w_per_m_k": 0.921, "along_x_y_and_z_at_300_k_w_per_m_k": [0.918, 0.944, 0.9], "by_temperature_w_per_m_k": {"100 K": 0.428, "150 K": 0.614, "200 K": 0.752, "250 K": 0.851, "300 K": 0.921, "400 K": 1.01, "500 K": 1.05, "600 K": 1.08}}, "dielectric_response": {"method": "Perturbation theory in r²SCAN+rVV10 by our DFT code, on a shifted 2×2×2 mesh, with the ions' part from the harmonic modes at Γ. One soft mode can dominate that part in a cell.", "known_error": "These weren't themselves checked against measurements. In 356 oxide cells both constants were a median 2% above those of a method in VASP, whose static constant erred by about 25% against measured oxides. That one was 1.6 to 1.8 times too high for five of nine films with much La or Zr, and only 0.4 to 0.6 of the four highest measured constants, those of Nb₂O₅, SrTa₂O₆, LaLuO₃ and a bismuth borate.", "electronic_dielectric_constant": 4.44, "static_dielectric_constant": 21.6, "mean_born_charges_e": {"Hf": 5.04, "O": -2.54, "Sc": 3.88, "Zr": 5.13}}, "run_times": ["r²SCAN+rVV10 relaxation, perturbation theory with a field and Allen–Feldman sums in our DFT code (103 atoms): 821 s on 16 vCPUs (AMD EPYC)."]}